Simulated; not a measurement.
{"formula": "AgGa3Sn", "space_group": "P2_1/m", "property": "plasma frequency and Fermi velocity", "method": {"name": "r²SCAN", "program": "The DFT code and BoltzTraP2 26.3.1", "known_error": "In our tests on 28 metals, its plasma frequencies missed the measured ones by 13% in the median and were mostly too high, most of all in the magnets Fe and FeSn, at 1.7 and 2.6 times the measured."}, "notes": ["BoltzTraP2 interpolated the bands from 5784 irreducible k-points. The sums over the Fermi surface are at 300 K, without spin–orbit coupling. The plasma frequency is Drude's, unscreened. All electrons are taken to have one mean free path λ, which isn't calculated. Correlations that make electrons heavier are left out.", "The remaining notes are on the crystal's structure and ground state.", "r²SCAN puts grey tin, the reference for Sn, about 0.1 eV per atom too far below white tin, the metal (against the real difference in Mehl et al., arXiv:2010.07168). So a metal's formation energy can be about 0.1 eV too high for each Sn atom, as our fit to measured intermetallics also finds, with a wide scatter. That changes its energy above the hull only where elemental Sn is a competing phase."], "caution": "The crystal's structure or ground state is in some doubt; see the notes after the results.", "values": {"plasma_frequency_eV": 6.39, "rms_fermi_velocity_1e5_m_per_s": 8.99, "resistivity_times_mean_free_path_1e-16_ohm_m2": 11.5, "lowest_plasma_frequency_eV": 5.56, "highest_plasma_frequency_eV": 7.37, "resistivity_times_mean_free_path_along_best_axis_1e-16_ohm_m2": 9.24, "resistivity_times_mean_free_path_along_worst_axis_1e-16_ohm_m2": 14.5}, "structure": {"cell": {"a": 6.553, "b": 5.702, "c": 6.318, "beta": 119.42}, "sites": [["Ag", "2a", 0, 0, 0], ["Ga", "2e", 0.285, 0.25, 0.4162], ["Ga", "2e", 0.2064, 0.25, 0.7723], ["Ga", "2e", 0.7296, 0.25, 0.5856], ["Sn", "2e", 0.6837, 0.25, 0.129]], "relaxed_in": "r²SCAN", "starting_structure": "a calculated one from the Alexandria database"}, "ground_state": {"method": "r²SCAN", "program": "dft", "energy_above_hull_meV_per_atom": 96, "magnetic_order": "none"}, "notes_on_the_results": {"notes": ["The plasma frequency is 7.37 eV along b, 6.10 at 9° from the normal to the bc plane and 5.56 at 9° from c, with a root mean square of 6.39. On their own k-mesh, these sums have 0.40 states per eV and atom at the Fermi level.", "The resistivity times λ is 9.24 × 10⁻¹⁶ Ω m² along b, 12.0 at 7° from the normal to the bc plane and 14.5 at 7° from c, with a harmonic mean of 11.5.", "The remaining notes are on the crystal's structure and ground state.", "The crystal's relaxation moved far from the starting structure."]}, "run_times": {"this_property": ["r²SCAN single point with band energies, 13 runs (10 atoms, 252 k-points): from 14 s (bands at 280 k-points) to 81 s (bands at 1,446 k-points) on 16 vCPUs, summing to 6.6 min.", "BoltzTraP2, band interpolation and Boltzmann transport, 4 runs (10 atoms, 7 bands): from 12 s (108 irreducible k-points) to 29 s (2,058 irreducible k-points) on 4 vCPUs (Intel Xeon), summing to 73 s.", "BoltzTraP2, band interpolation and Boltzmann transport (10 atoms, 7 bands, 5,784 irreducible k-points): 89 s on 32 vCPUs (Intel Xeon).", "Together these used 2.6 vCPU-hours."]}}